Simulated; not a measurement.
{"formula": "La2NiIr4P3", "space_group": "P-4m2", "property": "orbital make-up of the electronic states", "method": {"name": "r²SCAN, with Löwdin's projections of the states", "program": "our DFT code", "known_error": "In our tests on 61 crystals, our DFT code and VASP agreed within 0.05 eV on a centre and 1 point on a share nine times in ten, but another choice of orbitals often changes a share by 10 to 60% of itself, and typically moves a centre by 0.1 eV, or by 0.3 for an early metal's d and 0.7 for a metal's p."}, "notes": ["Our DFT code projects the states on free atoms' orbitals, made orthogonal by Löwdin's method, and our own script averages over energy, so counts and shares are approximate.", "A shell's centre is the mean energy of the middle 80% of its filled states, over all its element's atoms, and its marks are the means around their 10% and 90% points. Its count includes its share of the bonds, so a formally empty shell has one too.", "Energies are from the Fermi level, and states are counted down to −12 eV, or −17 for La 5d and P 3p. A shell may have gaps between its marks, so its centre is a mean and needn't be a level. Weight in a distant band can pull a mark far out, and the centre too.", "Densities of states are of both spins, and are converged to about 5%, except beside narrow peaks and in dips. Those at the Fermi level are averaged over about 0.1 eV, so beside a steep edge they take in its tail.", "The rest of the states lies in shells that aren't named, such as most elements' outer s, or in no orbital, as between the atoms. Most metals' empty p shells aren't projected on, so their neighbours' counts and shares take in part of that weight.", "The d shell of La is wide enough to take in part of the neighbours' states, so its weight in the filled states and at the Fermi level can be too high.", "The f shell of La is empty in the free atom, so its count is mixed in from other states, and its weight in the filled states and at the Fermi level depends much on the projection.", "These states are calculated without spin–orbit coupling, which would split Ir 5d."], "caution": "The crystal's structure or ground state is in some doubt; see the notes after the results.", "values": {"filled_shells": {"La 5d": {"electrons_per_atom": 2.3, "centre_eV": -3.32, "lower_mark_eV": null, "upper_mark_eV": -0.6}, "La 4f": {"electrons_per_atom": 0.2, "centre_eV": -2.35, "lower_mark_eV": -5.6, "upper_mark_eV": -0.4}, "Ni 3d": {"electrons_per_atom": 8.8, "centre_eV": -2.04, "lower_mark_eV": -4.1, "upper_mark_eV": -0.6}, "Ir 5d": {"electrons_per_atom": 7.9, "centre_eV": -3.58, "lower_mark_eV": -6.1, "upper_mark_eV": -1.4}, "P 3p": {"electrons_per_atom": 3.5, "centre_eV": -5.28, "lower_mark_eV": -7.3, "upper_mark_eV": -1.4}}, "states_at_the_fermi_level_per_eV_per_atom": 0.36, "mean_states_per_eV_per_atom_in_ranges_from_the_fermi_level": {"−1.5 to 0 eV": 0.72, "−0.3 to 0 eV": 0.39, "0 to 0.3 eV": 0.47, "0 to 1.5 eV": 0.51}, "shares_at_the_fermi_level_percent": {"Ir 5d": 34, "Ni 3d": 27, "La 5d": 16, "P 3p": 11, "La 4f": 3, "the rest": 10}, "states_at_the_fermi_level_per_eV_per_atom_of_its_element": {"La 5d": 0.29, "La 4f": 0.059, "Ni 3d": 0.96, "Ir 5d": 0.31, "P 3p": 0.13}}, "structure": {"cell": {"a": 4.145, "c": 9.822}, "sites": [["La", "2g", 0, 0.5, 0.2412], ["Ni", "1a", 0, 0, 0], ["Ir", "1c", 0.5, 0.5, 0.5], ["Ir", "1d", 0, 0, 0.5], ["Ir", "2g", 0, 0.5, 0.8742], ["P", "1b", 0.5, 0.5, 0], ["P", "2g", 0, 0.5, 0.6373]], "relaxed_in": "r²SCAN", "starting_structure": "a calculated one from the Alexandria database"}, "ground_state": {"method": "r²SCAN", "program": "our DFT code", "energy_above_hull_meV_per_atom": 52, "magnetic_order": "ferromagnetic", "kind_of_order_is_decided_in_this_method": false}, "notes_on_the_results": {"notes": ["Part of La 5d lies far down, among the s bands, which pull its lower mark down to −9.1 eV, so that isn't given as a value.", "Within 1.5 eV of the Fermi level the density of states, per eV and atom and averaged over about 0.1 eV, is highest (1.21) at −1.30 eV. Within 1.5 eV of the Fermi level it is lowest (0.32) at +1.00 eV.", "The remaining notes are on the crystal's structure and ground state.", "The magnetic order is undecided, since the lowest states are too close to rank with confidence. DFT often gives a metal weak moments that the real one lacks, so this one's may not be real."]}, "run_times": {"this_property": ["Our DFT code, r²SCAN single point with density of states (10 atoms, 324 k-points, 1,792-point k-mesh for the density of states, spin-polarised): 54 s on 16 vCPUs (AMD EPYC)."]}}